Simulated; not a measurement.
{"formula": "Na3Ga(HPO4)(PO4)(OH)", "space_group": "C2/m", "property": "infrared spectrum", "method": {"name": "r²SCAN, from the harmonic vibrations at Γ and the Born charges", "program": "dft", "known_error": "In our tests of r²SCAN on 200 measured infrared and Raman lines of 41 crystals, half of the frequencies were within 1.6% and nine in ten within 7%, soft ones worst, but no intensity was compared with a measurement."}, "notes": ["By symmetry, the optical modes are 27Ag + 18Bg, seen in Raman spectra alone; and 22Au + 32Bu, seen in infrared spectra alone.", "Only a few kinds of bond are examined in naming a mode's motion, so it may also stretch others.", "The lines are at their harmonic, transverse frequencies. Stability away from Γ wasn't calculated. Intensities are areas, averaged over directions and for a mole of the formula as it's written. A relative one has the largest as 100, and is null where symmetry forbids the line. Brackets give the direction of the field that is absorbed. Only the main shares of the kinetic energy are given.", "Harmonic stretches of bonds to H lie several per cent above the real ones.", "The remaining notes are on the crystal's structure and ground state.", "The gap in r²SCAN is typically 20 to 30% too narrow, by our tests."], "caution": "Some of these results are doubtful; see the notes after them.", "values": {"infrared_active_lines": 54, "strongest_line_cm-1": 2950, "its_intensity_km_per_mol": 3469, "total_intensity_km_per_mol": 11848, "highest_polar_longitudinal_frequency_cm-1": 3761, "lines": [{"frequency_cm-1": 18, "symmetry": "Au (∥ b)", "relative_intensity": 0, "raman_active": false, "kinetic_energy": "Na 90%"}, {"frequency_cm-1": 58, "symmetry": "Bu (⊥ b)", "relative_intensity": 1, "raman_active": false, "kinetic_energy": "Na 80%"}, {"frequency_cm-1": 92, "symmetry": "Au (∥ b)", "relative_intensity": 0, "raman_active": false, "kinetic_energy": "O 53%, Na 30%, Ga 17%"}, {"frequency_cm-1": 100, "symmetry": "Bu (⊥ b)", "relative_intensity": 2, "raman_active": false, "kinetic_energy": "O 45%, Na 41%"}, {"frequency_cm-1": 108, "symmetry": "Bg", "relative_intensity": null, "raman_active": true, "kinetic_energy": "Na 64%, O 35%"}, {"frequency_cm-1": 119, "symmetry": "Au (∥ b)", "relative_intensity": 0, "raman_active": false, "kinetic_energy": "O 47%, Ga 29%, Na 17%"}, {"frequency_cm-1": 122, "symmetry": "Ag", "relative_intensity": null, "raman_active": true, "kinetic_energy": "O 66%, P 25%"}, {"frequency_cm-1": 129, "symmetry": "Bg", "relative_intensity": null, "raman_active": true, "kinetic_energy": "O 56%, Na 26%, P 17%", "motion": "shifts HPO₄ groups"}, {"frequency_cm-1": 138, "symmetry": "Bu (⊥ b)", "relative_intensity": 0, "raman_active": false, "kinetic_energy": "O 49%, P 19%, Na 18%"}, {"frequency_cm-1": 138, "symmetry": "Au (∥ b)", "relative_intensity": 0, "raman_active": false, "kinetic_energy": "Na 37%, O 31%, Ga 24%"}, {"frequency_cm-1": 145, "symmetry": "Bg", "relative_intensity": null, "raman_active": true, "kinetic_energy": "O 61%, P 21%, Na 18%", "motion": "shifts PO₄ groups"}, {"frequency_cm-1": 151, "symmetry": "Ag", "relative_intensity": null, "raman_active": true, "kinetic_energy": "Na 73%, O 21%"}, {"frequency_cm-1": 154, "symmetry": "Au (∥ b)", "relative_intensity": 0, "raman_active": false, "kinetic_energy": "Na 43%, O 31%, Ga 25%"}, {"frequency_cm-1": 158, "symmetry": "Bu (⊥ b)", "relative_intensity": 1, "raman_active": false, "kinetic_energy": "Na 82%"}, {"frequency_cm-1": 164, "symmetry": "Bu (⊥ b)", "relative_intensity": 2, "raman_active": false, "kinetic_energy": "Na 53%, O 30%, P 15%"}, {"frequency_cm-1": 165, "symmetry": "Bg", "relative_intensity": null, "raman_active": true, "kinetic_energy": "O 62%, Na 37%"}, {"frequency_cm-1": 167, "symmetry": "Au (∥ b)", "relative_intensity": 0, "raman_active": false, "kinetic_energy": "Na 53%, O 32%"}, {"frequency_cm-1": 170, "symmetry": "Bg", "relative_intensity": null, "raman_active": true, "kinetic_energy": "Na 66%, O 31%"}, {"frequency_cm-1": 171, "symmetry": "Au (∥ b)", "relative_intensity": 0, "raman_active": false, "kinetic_energy": "O 45%, Na 27%, Ga 19%"}, {"frequency_cm-1": 172, "symmetry": "Ag", "relative_intensity": null, "raman_active": true, "kinetic_energy": "O 81%"}, {"frequency_cm-1": 185, "symmetry": "Bu (⊥ b)", "relative_intensity": 0, "raman_active": false, "kinetic_energy": "Na 44%, O 37%"}, {"frequency_cm-1": 196, "symmetry": "Bu (⊥ b)", "relative_intensity": 5, "raman_active": false, "kinetic_energy": "Na 46%, O 36%, Ga 15%"}, {"frequency_cm-1": 198, "symmetry": "Au (∥ b)", "relative_intensity": 4, "raman_active": false, "kinetic_energy": "Ga 49%, O 47%"}, {"frequency_cm-1": 199, "symmetry": "Ag", "relative_intensity": null, "raman_active": true, "kinetic_energy": "O 55%, Na 31%"}, {"frequency_cm-1": 199, "symmetry": "Bg", "relative_intensity": null, "raman_active": true, "kinetic_energy": "Na 51%, O 47%"}, {"frequency_cm-1": 207, "symmetry": "Au (∥ b)", "relative_intensity": 1, "raman_active": false, "kinetic_energy": "Na 55%, O 28%"}, {"frequency_cm-1": 221, "symmetry": "Ag", "relative_intensity": null, "raman_active": true, "kinetic_energy": "O 65%, Na 24%"}, {"frequency_cm-1": 223, "symmetry": "Bg", "relative_intensity": null, "raman_active": true, "kinetic_energy": "O 70%, Na 22%"}, {"frequency_cm-1": 223, "symmetry": "Bu (⊥ b)", "relative_intensity": 1, "raman_active": false, "kinetic_energy": "O 35%, Na 33%, Ga 26%"}, {"frequency_cm-1": 225, "symmetry": "Au (∥ b)", "relative_intensity": 3, "raman_active": false, "kinetic_energy": "Na 60%, O 28%"}, {"frequency_cm-1": 227, "symmetry": "Ag", "relative_intensity": null, "raman_active": true, "kinetic_energy": "O 60%, P 31%", "motion": "shifts HPO₄ groups"}, {"frequency_cm-1": 232, "symmetry": "Ag", "relative_intensity": null, "raman_active": true, "kinetic_energy": "Na 68%, O 28%"}, {"frequency_cm-1": 237, "symmetry": "Bg", "relative_intensity": null, "raman_active": true, "kinetic_energy": "O 90%", "motion": "turns PO₄ groups"}, {"frequency_cm-1": 238, "symmetry": "Bu (⊥ b)", "relative_intensity": 1, "raman_active": false, "kinetic_energy": "Na 48%, O 33%"}, {"frequency_cm-1": 246, "symmetry": "Au (∥ b)", "relative_intensity": 2, "raman_active": false, "kinetic_energy": "O 60%, Ga 32%"}, {"frequency_cm-1": 253, "symmetry": "Bu (⊥ b)", "relative_intensity": 5, "raman_active": false, "kinetic_energy": "Na 42%, O 38%"}, {"frequency_cm-1": 259, "symmetry": "Ag", "relative_intensity": null, "raman_active": true, "kinetic_energy": "Na 44%, O 38%, P 17%"}, {"frequency_cm-1": 273, "symmetry": "Bu (⊥ b)", "relative_intensity": 2, "raman_active": false, "kinetic_energy": "Na 41%, O 29%, Ga 28%"}, {"frequency_cm-1": 274, "symmetry": "Bg", "relative_intensity": null, "raman_active": true, "kinetic_energy": "O 84%", "motion": "turns PO₄ groups"}, {"frequency_cm-1": 292, "symmetry": "Ag", "relative_intensity": null, "raman_active": true, "kinetic_energy": "O 83%", "motion": "shifts OH groups"}, {"frequency_cm-1": 294, "symmetry": "Au (∥ b)", "relative_intensity": 0, "raman_active": false, "kinetic_energy": "O 70%, Ga 28%"}, {"frequency_cm-1": 297, "symmetry": "Bu (⊥ b)", "relative_intensity": 1, "raman_active": false, "kinetic_energy": "O 53%, Ga 35%"}, {"frequency_cm-1": 308, "symmetry": "Bu (⊥ b)", "relative_intensity": 0, "raman_active": false, "kinetic_energy": "Na 84%"}, {"frequency_cm-1": 313, "symmetry": "Ag", "relative_intensity": null, "raman_active": true, "kinetic_energy": "O 57%, Na 25%, P 17%"}, {"frequency_cm-1": 317, "symmetry": "Bu (⊥ b)", "relative_intensity": 2, "raman_active": false, "kinetic_energy": "O 72%", "motion": "shifts OH groups"}, {"frequency_cm-1": 328, "symmetry": "Au (∥ b)", "relative_intensity": 2, "raman_active": false, "kinetic_energy": "Na 52%, O 40%"}, {"frequency_cm-1": 352, "symmetry": "Ag", "relative_intensity": null, "raman_active": true, "kinetic_energy": "O 92%", "motion": "shifts OH groups"}, {"frequency_cm-1": 362, "symmetry": "Bu (⊥ b)", "relative_intensity": 6, "raman_active": false, "kinetic_energy": "O 34%, Na 28%, Ga 24%"}, {"frequency_cm-1": 406, "symmetry": "Bg", "relative_intensity": null, "raman_active": true, "kinetic_energy": "O 99%", "motion": "bends HPO₄ groups"}, {"frequency_cm-1": 407, "symmetry": "Au (∥ b)", "relative_intensity": 0, "raman_active": false, "kinetic_energy": "O 96%", "motion": "bends HPO₄ groups"}, {"frequency_cm-1": 427, "symmetry": "Bu (⊥ b)", "relative_intensity": 3, "raman_active": false, "kinetic_energy": "O 69%, Ga 25%"}, {"frequency_cm-1": 434, "symmetry": "Ag", "relative_intensity": null, "raman_active": true, "kinetic_energy": "O 95%", "motion": "bends HPO₄ groups"}, {"frequency_cm-1": 443, "symmetry": "Bu (⊥ b)", "relative_intensity": 3, "raman_active": false, "kinetic_energy": "O 86%", "motion": "bends HPO₄ groups"}, {"frequency_cm-1": 451, "symmetry": "Bg", "relative_intensity": null, "raman_active": true, "kinetic_energy": "O 97%", "motion": "bends PO₄ groups"}, {"frequency_cm-1": 459, "symmetry": "Bu (⊥ b)", "relative_intensity": 0, "raman_active": false, "kinetic_energy": "O 87%", "motion": "bends PO₄ groups"}, {"frequency_cm-1": 462, "symmetry": "Ag", "relative_intensity": null, "raman_active": true, "kinetic_energy": "O 92%", "motion": "bends PO₄ groups"}, {"frequency_cm-1": 469, "symmetry": "Au (∥ b)", "relative_intensity": 0, "raman_active": false, "kinetic_energy": "O 91%", "motion": "bends PO₄ groups"}, {"frequency_cm-1": 483, "symmetry": "Bg", "relative_intensity": null, "raman_active": true, "kinetic_energy": "O 93%", "motion": "shifts OH groups"}, {"frequency_cm-1": 507, "symmetry": "Au (∥ b)", "relative_intensity": 4, "raman_active": false, "kinetic_energy": "O 84%", "motion": "shifts OH groups"}, {"frequency_cm-1": 522, "symmetry": "Ag", "relative_intensity": null, "raman_active": true, "kinetic_energy": "O 74%, P 24%", "motion": "bends HPO₄ groups"}, {"frequency_cm-1": 547, "symmetry": "Bu (⊥ b)", "relative_intensity": 5, "raman_active": false, "kinetic_energy": "O 75%, P 22%", "motion": "bends HPO₄ groups"}, {"frequency_cm-1": 549, "symmetry": "Ag", "relative_intensity": null, "raman_active": true, "kinetic_energy": "O 76%, P 19%", "motion": "bends HPO₄ groups"}, {"frequency_cm-1": 558, "symmetry": "Bu (⊥ b)", "relative_intensity": 2, "raman_active": false, "kinetic_energy": "O 67%, P 27%", "motion": "bends PO₄ groups"}, {"frequency_cm-1": 560, "symmetry": "Ag", "relative_intensity": null, "raman_active": true, "kinetic_energy": "O 79%, P 19%", "motion": "bends PO₄ groups"}, {"frequency_cm-1": 562, "symmetry": "Bu (⊥ b)", "relative_intensity": 8, "raman_active": false, "kinetic_energy": "O 72%, P 22%", "motion": "bends HPO₄ groups"}, {"frequency_cm-1": 569, "symmetry": "Bg", "relative_intensity": null, "raman_active": true, "kinetic_energy": "O 71%, P 27%", "motion": "bends HPO₄ groups"}, {"frequency_cm-1": 584, "symmetry": "Au (∥ b)", "relative_intensity": 2, "raman_active": false, "kinetic_energy": "O 70%, P 26%", "motion": "bends HPO₄ groups"}, {"frequency_cm-1": 589, "symmetry": "Bu (⊥ b)", "relative_intensity": 3, "raman_active": false, "kinetic_energy": "O 82%, P 16%", "motion": "bends PO₄ groups"}, {"frequency_cm-1": 592, "symmetry": "Ag", "relative_intensity": null, "raman_active": true, "kinetic_energy": "O 76%", "motion": "bends PO₄ groups"}, {"frequency_cm-1": 620, "symmetry": "Bg", "relative_intensity": null, "raman_active": true, "kinetic_energy": "O 67%, P 33%", "motion": "bends PO₄ groups"}, {"frequency_cm-1": 636, "symmetry": "Au (∥ b)", "relative_intensity": 4, "raman_active": false, "kinetic_energy": "O 64%, P 29%", "motion": "bends PO₄ groups"}, {"frequency_cm-1": 651, "symmetry": "Ag", "relative_intensity": null, "raman_active": true, "kinetic_energy": "H 79%, O 19%", "motion": "turns OH groups"}, {"frequency_cm-1": 656, "symmetry": "Bu (⊥ b)", "relative_intensity": 5, "raman_active": false, "kinetic_energy": "H 84%", "motion": "turns OH groups"}, {"frequency_cm-1": 780, "symmetry": "Bg", "relative_intensity": null, "raman_active": true, "kinetic_energy": "H 96%", "motion": "bends HPO₄ groups"}, {"frequency_cm-1": 817, "symmetry": "Au (∥ b)", "relative_intensity": 1, "raman_active": false, "kinetic_energy": "H 96%", "motion": "bends HPO₄ groups"}, {"frequency_cm-1": 885, "symmetry": "Bu (⊥ b)", "relative_intensity": 4, "raman_active": false, "kinetic_energy": "O 77%, P 20%", "motion": "stretches P–O"}, {"frequency_cm-1": 892, "symmetry": "Au (∥ b)", "relative_intensity": 35, "raman_active": false, "kinetic_energy": "H 43%, O 39%, P 18%"}, {"frequency_cm-1": 898, "symmetry": "Ag", "relative_intensity": null, "raman_active": true, "kinetic_energy": "O 73%, P 25%", "motion": "stretches P–O"}, {"frequency_cm-1": 911, "symmetry": "Bg", "relative_intensity": null, "raman_active": true, "kinetic_energy": "H 43%, O 37%, P 19%"}, {"frequency_cm-1": 953, "symmetry": "Ag", "relative_intensity": null, "raman_active": true, "kinetic_energy": "O 91%", "motion": "stretches P–O"}, {"frequency_cm-1": 958, "symmetry": "Bu (⊥ b)", "relative_intensity": 9, "raman_active": false, "kinetic_energy": "O 92%", "motion": "stretches P–O"}, {"frequency_cm-1": 979, "symmetry": "Bg", "relative_intensity": null, "raman_active": true, "kinetic_energy": "H 43%, O 37%, P 20%"}, {"frequency_cm-1": 988, "symmetry": "Ag", "relative_intensity": null, "raman_active": true, "kinetic_energy": "O 86%", "motion": "stretches P–O symmetrically"}, {"frequency_cm-1": 1000, "symmetry": "Bu (⊥ b)", "relative_intensity": 16, "raman_active": false, "kinetic_energy": "O 76%, P 24%", "motion": "stretches P–O"}, {"frequency_cm-1": 1024, "symmetry": "Au (∥ b)", "relative_intensity": 3, "raman_active": false, "kinetic_energy": "H 46%, O 35%, P 19%"}, {"frequency_cm-1": 1058, "symmetry": "Au (∥ b)", "relative_intensity": 18, "raman_active": false, "kinetic_energy": "O 58%, P 40%", "motion": "stretches P–O antisymmetrically"}, {"frequency_cm-1": 1067, "symmetry": "Bu (⊥ b)", "relative_intensity": 19, "raman_active": false, "kinetic_energy": "O 66%, P 34%", "motion": "stretches P–O antisymmetrically"}, {"frequency_cm-1": 1074, "symmetry": "Ag", "relative_intensity": null, "raman_active": true, "kinetic_energy": "O 63%, P 36%", "motion": "stretches P–O antisymmetrically"}, {"frequency_cm-1": 1092, "symmetry": "Bg", "relative_intensity": null, "raman_active": true, "kinetic_energy": "O 59%, P 37%", "motion": "stretches P–O antisymmetrically"}, {"frequency_cm-1": 1099, "symmetry": "Bu (⊥ b)", "relative_intensity": 23, "raman_active": false, "kinetic_energy": "O 52%, P 39%", "motion": "stretches P–O antisymmetrically"}, {"frequency_cm-1": 1116, "symmetry": "Ag", "relative_intensity": null, "raman_active": true, "kinetic_energy": "O 57%, P 42%", "motion": "stretches P–O antisymmetrically"}, {"frequency_cm-1": 1148, "symmetry": "Bu (⊥ b)", "relative_intensity": 18, "raman_active": false, "kinetic_energy": "O 57%, P 43%", "motion": "stretches P–O antisymmetrically"}, {"frequency_cm-1": 1167, "symmetry": "Ag", "relative_intensity": null, "raman_active": true, "kinetic_energy": "O 55%, P 45%", "motion": "stretches P–O antisymmetrically"}, {"frequency_cm-1": 1249, "symmetry": "Bu (⊥ b)", "relative_intensity": 7, "raman_active": false, "kinetic_energy": "H 87%", "motion": "bends HPO₄ groups"}, {"frequency_cm-1": 1298, "symmetry": "Ag", "relative_intensity": null, "raman_active": true, "kinetic_energy": "H 93%", "motion": "bends HPO₄ groups"}, {"frequency_cm-1": 2886, "symmetry": "Ag", "relative_intensity": null, "raman_active": true, "kinetic_energy": "H 92%", "motion": "stretches O–H"}, {"frequency_cm-1": 2950, "symmetry": "Bu (⊥ b)", "relative_intensity": 100, "raman_active": false, "kinetic_energy": "H 93%", "motion": "stretches O–H"}, {"frequency_cm-1": 3758, "symmetry": "Bu (⊥ b)", "relative_intensity": 5, "raman_active": false, "kinetic_energy": "H 94%", "motion": "stretches O–H"}, {"frequency_cm-1": 3759, "symmetry": "Ag", "relative_intensity": null, "raman_active": true, "kinetic_energy": "H 94%", "motion": "stretches O–H"}]}, "structure": {"cell": {"a": 15.384, "b": 7.151, "c": 7.031, "beta": 96.48}, "sites": [["Na", "4e", 0.25, 0.25, 0], ["Na", "4h", 0, 0.2358, 0.5], ["Na", "4i", 0.3873, 0, 0.789], ["Ga", "4f", 0.25, 0.25, 0.5], ["H", "4i", 0.0588, 0, 0.893], ["H", "4i", 0.189, 0, 0.6827], ["P", "4i", 0.1188, 0, 0.2015], ["P", "4i", 0.3799, 0, 0.2743], ["O", "4i", 0.0269, 0, 0.2605], ["O", "4i", 0.117, 0, 0.974], ["O", "4i", 0.2411, 0, 0.6179], ["O", "4i", 0.3332, 0, 0.072], ["O", "4i", 0.4786, 0, 0.2829], ["O", "8j", 0.147, 0.3227, 0.6148], ["O", "8j", 0.17, 0.178, 0.2648]], "relaxed_in": "r²SCAN", "starting_structure": "a calculated one from the Materials Project"}, "ground_state": {"method": "r²SCAN", "program": "dft", "energy_above_hull_meV_per_atom": 0, "magnetic_order": "none"}, "notes_on_the_results": {"notes": ["The Born charges, as means over directions and each element's atoms, are 1.08 for Na, 3.21 for Ga, 0.63 for H, 3.25 for P and −1.58 for O. A line's dipole needn't follow from the mean Born charges, since their principal values run from 0.31 to 1.89 for H and from −2.68 to −0.85 for O.", "The polar mode at 18 cm⁻¹ is so soft that a small error in the forces would move it far.", "The lowest vibration at Γ, at 18 cm⁻¹, is too near zero to tell whether the crystal would distort."]}, "run_times": {"this_property": ["r²SCAN DFPT Γ-point phonons, permittivity and Born charges with their ground state (34 atoms, 36 k-points, further k-points of its own for the field's response): 7 s on one H100 GPU."]}}